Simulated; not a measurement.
{"formula": "TiRhSi", "space_group": "P-62m", "property": "relaxed structure and formation energy", "method": {"name": "r²SCAN", "program": "dft", "known_error": "On alloys and other crystals with few anions or none in our tests, it missed measured formation enthalpies by 0.05 eV per atom and volumes by 1.5% on average. Its competing phases and elements may have used any of our builds. Put on one zero, their energies agreed within 0.13 meV per atom in nine of ten, but about one magnetic run in fifty ended in another state."}, "notes": ["A learned potential took the relaxation's first steps, and DFT finished it. No distortion of lower symmetry was looked for, except any that an order of spins or orbitals brings, so the crystal may be unstable against one.", "The hull is built from a list of measured and predicted phases of these elements, in the same method. Most of those were relaxed by a learned potential and then loosely by DFT, which in a few left the potential's cell as it was.", "In our tests the cohesive energies of 22 transition metals missed by 0.4 eV per atom on average, and a compound carries its elements' errors in proportion.", "The states at the Fermi level are averaged over about 0.1 eV.", "A label such as Si1 counts that element's sites, in the structure's order.", "The formation energy is relative to ω-Ti (lower in r²SCAN than its usual form), fcc Rh and diamond Si."], "values": {"formation_energy_eV_per_atom": -1.004, "energy_above_hull_meV_per_atom": 22, "cohesive_energy_eV_per_atom": 5.93, "band_gap_eV": 0.0, "states_at_fermi_level_per_eV_per_atom": 0.75, "unenhanced_sommerfeld_coefficient_mJ_per_K2_per_mol_of_atoms": 1.77, "density_g_per_cm3": 6.92, "volume_Å3_per_atom": 14.3, "magnetic_order": "none", "dimensions_of_bonding": 3, "is_polar": false, "nearest_neighbours_Å": {"Rh–Si": 2.39, "Ti–Si": 2.65}, "neighbours": {"Ti": "5 Si (4 at 2.65 and 1 at 2.69 Å), 6 Rh (2 at 2.75 and 4 at 3.01 Å) and 4 Ti at 3.23 Å", "Rh": "4 Si (2 at 2.39 and 2 at 2.46 Å), 2 Rh at 2.74 Å and 6 Ti (2 at 2.75 and 4 at 3.01 Å)", "Si1": "6 Rh at 2.46 Å and 3 Ti at 2.69 Å", "Si2": "3 Rh at 2.39 Å and 6 Ti at 2.65 Å"}, "shortest_distances_of_other_pairs_Å": {"Si–Si": 3.62}, "lowest_mixture_of_other_formulas": [{"formula": "Ti2RhSi2", "space_group": "P4/mbm", "share_of_atoms": 0.556, "formation_energy_eV_per_atom": -0.932, "structure_is_from": "Alexandria"}, {"formula": "Rh2TiSi", "space_group": "I4/mmm", "share_of_atoms": 0.444, "formation_energy_eV_per_atom": -0.947, "structure_is_from": "OQMD"}], "energy_above_that_mixture_meV_per_atom": -65}, "structure": {"cell": {"a": 6.277, "c": 3.773}, "sites": [["Ti", "3f", 0.4284, 0, 0], ["Rh", "3g", 0.748, 0, 0.5], ["Si", "1a", 0, 0, 0], ["Si", "2d", "1/3", "2/3", 0.5]], "relaxed_in": "r²SCAN", "before_relaxation": {"source": "a calculated one from the Alexandria database", "space_group": "P-62m", "cell": {"a": 6.331, "c": 3.769}, "sites": [["Ti", "3f", 0.4258, 0, 0], ["Rh", "3g", 0.7477, 0, 0.5], ["Si", "1a", 0, 0, 0], ["Si", "2d", "1/3", "2/3", 0.5]]}}, "notes_on_the_results": {"notes": ["The crystal lies 22 meV per atom above another structure of this formula, one from the Materials Project in space group Pnma. That structure has a formation energy of −1.026 eV per atom and 14.3 Å³ per atom, and is listed with 12 atoms in its primitive cell. On its own mesh of k-points, that structure's gap is zero in r²SCAN. The Materials Project or the COD lists a sample in that space group.", "No lower state came from starting with parallel or opposed spins."]}, "run_times": {"relaxation_and_ground_state": ["The learned potential PET-MAD, first guess at the structure, which DFT may not use (9 atoms): 13 s on 4 vCPUs (AMD EPYC).", "r²SCAN single point, 8 runs: from 12 s (9 atoms, 360 k-points, light settings) to 38 s (18 atoms, 180 k-points, spin-polarised, light settings) on 4 vCPUs (Intel Xeon), summing to 3.0 min.", "r²SCAN single point, 3 runs (18 atoms, 180 k-points, spin-polarised, light settings): 17 to 22 s each on 16 vCPUs (AMD EPYC), summing to 56 s.", "r²SCAN relaxation (9 atoms, 360 k-points, 7 steps): 28 s on 4 vCPUs (Intel Xeon).", "r²SCAN single point with band energies (9 atoms, 539 k-points, bands at 168 k-points): 18 s on 16 vCPUs (Intel Xeon).", "Together these used 35 vCPU-minutes."]}}